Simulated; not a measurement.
{"formula": "CsInHfF6", "space_group": "P312", "property": "electric field gradients and quadrupole couplings", "method": {"name": "r²SCAN", "program": "dft", "known_error": "In our tests on 74 crystals, 83 quadrupole couplings of various elements lay typically 10% from the measured ones, and within 25% four times in five, though small ones can be far off."}, "notes": ["The gradients are for atoms at rest. Vzz is the tensor's principal value of largest size. A coupling is the size of eQVzz/h, for the isotope's tabulated quadrupole moment Q (Stone, IAEA, INDC(NDS)-0833, 2021).", "Spin–orbit coupling is left out, which can move the gradients at and beside In and Hf. In our tests it moved some heavy elements' by next to nothing, and Bi's in Bi₂Se₃ by over half.", "The remaining notes are on the crystal's structure and ground state.", "The gap of a halide in r²SCAN is typically 25 to 35% too narrow, by our tests."], "values": {"sites": {"Cs": {"Vzz_1e21_V_per_m2": 1.9, "asymmetry": 0.0, "isotope": "133Cs", "quadrupole_coupling_size_MHz": 0.157, "highest_NQR_line_MHz": 0.034}, "In": {"Vzz_1e21_V_per_m2": 3.3, "asymmetry": 0.0, "Vzz_axis": "along c", "isotope": "115In", "quadrupole_coupling_size_MHz": 61.5, "highest_NQR_line_MHz": 10.3}, "Hf": {"Vzz_1e21_V_per_m2": 7.36, "asymmetry": 0.0, "isotope": "177Hf", "quadrupole_coupling_size_MHz": 600, "highest_NQR_line_MHz": 129}, "F": {"Vzz_1e21_V_per_m2": 2.53, "asymmetry": 0.51}}}, "structure": {"cell": {"a": 6.578, "c": 5.638}, "sites": [["Cs", "1a", 0, 0, 0], ["In", "1d", "1/3", "2/3", 0.5], ["Hf", "1f", "2/3", "1/3", 0.5], ["F", "6l", 0.4164, 0.0775, 0.6992]], "relaxed_in": "r²SCAN", "starting_structure": "a calculated one from the Alexandria database"}, "ground_state": {"method": "r²SCAN", "program": "dft", "energy_above_hull_meV_per_atom": 82, "magnetic_order": "none"}, "notes_on_the_results": {"notes": ["By Löwdin's projections, In's p orbital along the axis of Vzz holds 0.12 electrons, and the two across it 0.18 each on average. These counts move charge from anions to cations, so they compare only between sites with like neighbours, and to about 0.03 electron. In our tests an imbalance of under 0.2 electron followed the gradient poorly."]}, "run_times": {"this_property": ["r²SCAN single point with electric field gradients (9 atoms, 252 k-points): 22 s on 4 vCPUs (Intel Xeon).", "r²SCAN single point (9 atoms, 252 k-points): 26 s on 4 vCPUs (Intel Xeon).", "Together these used 3.2 vCPU-minutes."]}}